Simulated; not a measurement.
{"formula": "Mn2Co3Si", "space_group": "Cmmm", "property": "relaxed structure and formation energy", "method": {"name": "r²SCAN", "program": "dft", "known_error": "On magnetic metals in our tests, it missed measured formation enthalpies by 0.08 eV per atom and volumes by 2% on average. Its competing phases and elements may have used one too. Put on one zero, their energies agreed within 0.13 meV per atom in nine of ten, but about one magnetic run in fifty ended in another state."}, "notes": ["A learned potential took the relaxation's first steps, and DFT finished it. No distortion of lower symmetry was looked for, except any that an order of spins or orbitals brings, so the crystal may be unstable against one.", "The hull is built from a list of measured and predicted phases of these elements, in the same method. Most of those were relaxed by a learned potential and then loosely by DFT, which in a few left the potential's cell as it was.", "In our tests the cohesive energies of 22 transition metals missed by 0.4 eV per atom on average, and a compound carries its elements' errors in proportion.", "The states at the Fermi level are averaged over about 0.1 eV.", "A label such as Mn1 counts that element's sites, in the structure's order.", "The formation energy is relative to antiferromagnetic δ-Mn (lower in r²SCAN than its usual form), ferromagnetic fcc Co (lower in r²SCAN than its usual form) and diamond Si.", "Our list of phases has no other structure of this formula, so none was compared.", "r²SCAN puts the magnetic metals Cr, Fe and Co too low in energy beside many of their compounds, so one that has been made can seem unstable, most of all where that element is among its competing phases. In our tests, the formation energies of CoSb, Co₂P, Zr₂Co, HfCo₂, FeGe, FeSi and Cr₃Si lay about 0.1 to 0.2 eV per atom above measured ones, but those of Pt's alloys with Cr or Fe (CrPt₃, FePt, FePt₃ and Fe₃Pt) lay about as far below.", "r²SCAN can give a metal moments that are too large, or that the real one lacks, and can choose the wrong order.", "r²SCAN's large moments on Mn made several metals' volumes over 5% too large in our tests."], "values": {"formation_energy_eV_per_atom": -0.332, "energy_above_hull_meV_per_atom": 58, "cohesive_energy_eV_per_atom": 4.55, "band_gap_eV": 0.0, "states_at_fermi_level_per_eV_per_atom": 0.41, "unenhanced_sommerfeld_coefficient_mJ_per_K2_per_mol_of_atoms": 0.97, "density_g_per_cm3": 7.81, "volume_Å3_per_atom": 11.15, "magnetic_order": "ferromagnetic", "kind_of_order_is_decided_in_this_method": true, "net_moment_μB_per_formula_unit": 9.13, "dimensions_of_bonding": 3, "is_polar": false, "nearest_neighbours_Å": {"Co–Si": 2.38, "Mn–Co": 2.42}, "neighbours": {"Mn1": "8 Co (4 at 2.45 and 4 at 2.51 Å) and 6 Mn at 2.81 Å", "Mn2": "8 Co (4 at 2.42 and 4 at 2.44 Å), 4 Si at 2.77 Å and 2 Mn at 2.81 Å", "Mn3": "8 Co (2 at 2.45, 2 at 2.46 and 4 at 2.47 Å), 4 Mn (2 at 2.81 and 2 at 2.82 Å) and 2 Si at 2.81 Å", "Co1": "2 Si at 2.38 Å, 6 Mn (2 at 2.42, 2 at 2.45 and 2 at 2.46 Å) and 6 Co (1 at 2.76, 4 at 2.84 and 1 at 2.87 Å)", "Co2": "3 Si (2 at 2.40 and 1 at 2.42 Å), 5 Mn at 2.44 to 2.51 Å and 5 Co (1 at 2.68, 2 at 2.76 and 2 at 2.84 Å)", "Si": "8 Co (2 at 2.38, 4 at 2.40 and 2 at 2.42 Å) and 4 Mn (2 at 2.77 and 2 at 2.81 Å)"}, "shortest_distances_of_other_pairs_Å": {"Si–Si": 2.9}, "lowest_mixture_of_other_formulas": [{"formula": "Co2MnSi", "space_group": "Fm-3m", "share_of_atoms": 0.667, "formation_energy_eV_per_atom": -0.49, "structure_is_from": "the Materials Project"}, {"formula": "MnCo2", "space_group": "Cmmm", "share_of_atoms": 0.167, "formation_energy_eV_per_atom": -0.151, "structure_is_from": "our own calculations"}, {"formula": "Mn2Co", "space_group": "I4/mmm", "share_of_atoms": 0.167, "formation_energy_eV_per_atom": -0.227, "structure_is_from": "our own calculations"}], "energy_above_that_mixture_meV_per_atom": 58}, "structure": {"cell": {"a": 3.972, "b": 11.975, "c": 5.627}, "sites": [["Mn", "2a", 0, 0, 0], ["Mn", "2d", 0, 0, 0.5], ["Mn", "4i", 0, 0.3335, 0], ["Co", "4l", 0, 0.5, 0.255], ["Co", "8n", 0, 0.17, 0.2619], ["Si", "4j", 0, 0.3383, 0.5]], "relaxed_in": "r²SCAN", "before_relaxation": {"source": "a calculated one from the Alexandria database", "space_group": "Cmmm", "cell": {"a": 3.997, "b": 12.065, "c": 5.658}, "sites": [["Mn", "2a", 0, 0, 0], ["Mn", "2d", 0, 0, 0.5], ["Mn", "4i", 0, 0.3335, 0], ["Co", "4l", 0, 0.5, 0.2534], ["Co", "8n", 0, 0.1703, 0.2615], ["Si", "4j", 0, 0.3394, 0.5]]}}, "notes_on_the_results": {"notes": ["The relaxed crystal is itself among the listed phases, one from Alexandria."]}, "run_times": {"relaxation_and_ground_state": ["The learned potential PET-OMat, first guess at the structure, which DFT may not use (12 atoms): 10 s on 4 vCPUs (Intel Xeon).", "r²SCAN single point, 8 runs (12 atoms, spin-polarised): from 8 s (72 k-points) to 86 s (648 k-points) on 4 vCPUs, summing to 4.3 min.", "r²SCAN single point, 8 runs (spin-polarised): from 11 s (24 atoms, 150 k-points, light settings) to 35 s (24 atoms, 324 k-points) on 16 vCPUs (AMD EPYC), summing to 2.8 min.", "r²SCAN relaxation, 5 runs (spin-polarised): from 20 s (24 atoms, 150 k-points, 3 steps) to 33 s (24 atoms, 140 k-points, 6 steps) on 16 vCPUs, summing to 2.1 min.", "r²SCAN single point, with its SCF unconverged, 10 runs (12 atoms, 270 k-points, spin-polarised, light settings): 5.2 to 11 min each on 4 vCPUs (AMD EPYC), summing to 63 min.", "r²SCAN single point, 14 runs (spin-polarised, light settings): from 78 s (12 atoms, 270 k-points) to 17 min (24 atoms, 150 k-points) on 16 vCPUs (AMD EPYC), summing to 64 min.", "r²SCAN single point (12 atoms, 270 k-points, spin-polarised, light settings): 78 s on 4 vCPUs (AMD EPYC).", "r²SCAN single point, 8 runs (24 atoms, 150 k-points, spin-polarised, light settings): 3.9 to 5.2 min each on 32 vCPUs (AMD EPYC), summing to 35 min.", "r²SCAN single point with band energies (12 atoms, 648 k-points, bands at 261 k-points, spin-polarised): 21 s on 16 vCPUs (AMD EPYC).", "Together these used 42 vCPU-hours."]}}